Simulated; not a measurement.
{"formula": "CuAlSnSe4", "space_group": "I-4", "property": "infrared spectrum", "method": {"name": "r²SCAN+rVV10, from the harmonic vibrations at Γ and the Born charges, with the response to a field in r²SCAN", "program": "dft", "known_error": "In our tests of r²SCAN on 200 measured infrared and Raman lines of 41 crystals, half of the frequencies were within 1.6% and nine in ten within 7%, soft ones worst, but no intensity was compared with a measurement."}, "notes": ["By symmetry, the optical modes are 3A, seen in Raman spectra alone; and 5B + 5E, seen in both Raman and infrared spectra.", "Only a few kinds of bond are examined in naming a mode's motion, so it may also stretch others.", "The lines are at their harmonic, transverse frequencies. Stability away from Γ wasn't calculated. Intensities are areas, averaged over directions and for a mole of the formula as it's written. A relative one has the largest as 100, and is null where symmetry forbids the line. Brackets give the direction of the field that is absorbed. Only the main shares of the kinetic energy are given.", "The values leave out spin–orbit coupling.", "The remaining notes are on the crystal's structure and ground state.", "r²SCAN+rVV10 puts Cu's and Ag's filled d levels too high, so such a compound's gap is typically 0.6 to 1.1 eV too narrow, and can close."], "structure": {"cell": {"a": 5.561, "c": 11.12}, "sites": [["Cu", "2a", 0, 0, 0], ["Al", "2b", 0, 0, 0.5], ["Sn", "2c", 0, 0.5, 0.25], ["Se", "8g", 0.2257, 0.2719, 0.6244]], "relaxed_in": "r²SCAN+rVV10", "starting_structure": "a calculated one from the Materials Project"}, "values": {"infrared_active_lines": 10, "strongest_line_cm-1": 348, "its_intensity_km_per_mol": 657, "total_intensity_km_per_mol": 1467, "highest_polar_longitudinal_frequency_cm-1": 370, "lines": [{"frequency_cm-1": 67, "symmetry": "E (⊥ c)", "relative_intensity": 0, "raman_active": true, "kinetic_energy": "Se 49%, Cu 36%, Sn 15%"}, {"frequency_cm-1": 91, "symmetry": "B (∥ c)", "relative_intensity": 2, "raman_active": true, "kinetic_energy": "Cu 43%, Se 36%"}, {"frequency_cm-1": 101, "symmetry": "E (⊥ c)", "relative_intensity": 0, "raman_active": true, "kinetic_energy": "Se 69%, Sn 18%"}, {"frequency_cm-1": 121, "symmetry": "B (∥ c)", "relative_intensity": 6, "raman_active": true, "kinetic_energy": "Se 63%, Sn 25%"}, {"frequency_cm-1": 137, "symmetry": "A", "relative_intensity": null, "raman_active": true, "kinetic_energy": "Se 100%"}, {"frequency_cm-1": 165, "symmetry": "E (⊥ c)", "relative_intensity": 12, "raman_active": true, "kinetic_energy": "Cu 51%, Se 47%", "motion": "stretches Cu–Se"}, {"frequency_cm-1": 182, "symmetry": "A", "relative_intensity": null, "raman_active": true, "kinetic_energy": "Se 100%"}, {"frequency_cm-1": 186, "symmetry": "B (∥ c)", "relative_intensity": 1, "raman_active": true, "kinetic_energy": "Se 60%, Cu 36%", "motion": "stretches Cu–Se"}, {"frequency_cm-1": 201, "symmetry": "A", "relative_intensity": null, "raman_active": true, "kinetic_energy": "Se 100%"}, {"frequency_cm-1": 222, "symmetry": "B (∥ c)", "relative_intensity": 24, "raman_active": true, "kinetic_energy": "Se 64%, Sn 36%"}, {"frequency_cm-1": 231, "symmetry": "E (⊥ c)", "relative_intensity": 31, "raman_active": true, "kinetic_energy": "Se 58%, Sn 42%"}, {"frequency_cm-1": 348, "symmetry": "E (⊥ c)", "relative_intensity": 100, "raman_active": true, "kinetic_energy": "Al 82%, Se 17%", "motion": "stretches Al–Se"}, {"frequency_cm-1": 355, "symmetry": "B (∥ c)", "relative_intensity": 45, "raman_active": true, "kinetic_energy": "Al 82%, Se 17%", "motion": "stretches Al–Se"}]}, "ground_state": {"method": "r²SCAN+rVV10", "program": "dft", "energy_above_hull_meV_per_atom": 11, "magnetic_order": "none"}, "notes_on_the_results": {"notes": ["The Born charges, as means over directions and each element's atoms, are 0.75 for Cu, 2.51 for Al, 3.04 for Sn and −1.57 for Se. A line's dipole needn't follow from the mean Born charges, since their principal values run from −2.53 to −1.01 for Se."]}, "run_times": {"this_property": ["r²SCAN+rVV10 finite-difference Γ-point phonons with their ground state (7 atoms, 128 k-points): 33 s on 16 vCPUs (AMD EPYC).", "r²SCAN DFPT permittivity and Born charges with their ground state (7 atoms, 128 k-points, 432-point k-mesh for the density and further k-points of its own for the field's response): 56 s on 16 vCPUs (AMD EPYC).", "Together these used 24 vCPU-minutes."]}}